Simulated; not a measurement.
{"formula": "CsOs2O6", "space_group": "Fd-3m", "property": "relaxed structure and ground state", "method": {"name": "vdW-DF-cx", "program": "VASP 6.6.1", "in_general": "The crystal is relaxed with density functional theory in VASP, a plane-wave PAW code, using vdW-DF-cx, a nonlocal van der Waals functional, with spin. DFT starts from a learned potential's guess (PET-MAD or PET-OMat) where that lies near the starting structure, and from the starting structure too where the guess goes far. A few collinear magnetic orders are tried wherever a moment survives, and the relaxation keeps the starting symmetry unless such an order lowers it. All this is at 0 K, for perfectly ordered crystals, without zero-point energy, spin–orbit coupling or a Hubbard U. VASP gives the energies, forces and stresses, and our own optimiser moves the atoms and the cell, with the stress corrected for the finite cutoff."}, "values": {"volume_Å3_per_atom": 14.58, "density_g_per_cm3": 7.71, "formation_energy_eV_per_atom": -1.324, "band_gap_eV": 0.0, "magnetic_order": "none"}, "structure": {"origin_choice": 2, "cell": {"a": 10.163}, "sites": [["Cs", "8a", 0.125, 0.125, 0.125], ["Os", "16d", 0.5, 0.5, 0.5], ["O", "48f", 0.4357, 0.125, 0.125]], "relaxed_in": "vdW-DF-cx", "starting_structure": "a calculated one from the Materials Project", "before_relaxation": {"space_group": "Fd-3m", "origin_choice": 2, "cell": {"a": 10.191}, "sites": [["Cs", "8a", 0.125, 0.125, 0.125], ["Os", "16d", 0.5, 0.5, 0.5], ["O", "48f", 0.436, 0.125, 0.125]]}}, "notes_on_the_results": {"notes": ["Relaxed CsOs₂O₆: space group Fd-3m, 18 atoms in the primitive cell, 14.58 Å³ per atom, 7.71 g/cm³", "Neighbours: Cs has 18 O (6 at 3.16 and 12 at 3.65 Å). Os has 6 O at 1.91 Å [OsO₆ octahedron]. O has 2 Os at 1.91 Å (140° apart) and 3 Cs (1 at 3.16 and 2 at 3.65 Å). The shortest Os–Os distance is 3.59 Å.", "Formation energy: −1.324 eV per atom, from bcc Cs (space group Im-3m), hcp Os (space group P6_3/mmc) and O₂ molecules.", "Magnetism: no moments. No lower state came from starting with parallel or opposed spins.", "Band gap (vdW-DF-cx): none, so it is a metal. The density of states at the Fermi level, averaged over about 0.1 eV, is 0.32 per eV per atom."]}, "run_times": {"this_calculation": ["VASP, vdW-DF-cx single point, 7 runs: from 32 s (18 atoms, 16 k-points, spin-polarised, light settings) to 9.0 min (36 atoms, 32 k-points, spin-polarised, light settings) on 32 vCPUs (AMD EPYC), summing to 19 min.", "The learned potential PET-OMat, finite-difference Hessian to precondition DFT's relaxation (18 atoms): 10 s on 4 vCPUs (AMD EPYC).", "VASP, vdW-DF-cx relaxation (18 atoms, 5×5×5 k-mesh, 3 steps): 2.1 min on 32 vCPUs (Intel Xeon).", "VASP, vdW-DF-cx single point with band energies (18 atoms, 6×6×6 k-mesh, bands at 32 k-points): 2.2 min on 32 vCPUs (AMD EPYC).", "Together these used 12 vCPU-hours."]}}